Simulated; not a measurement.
{"material": "amorphous Si₆₂B₃₂Sr₆ oxide", "family": "silicate glasses and oxynitrides", "design": {"base": "Si", "second": "B", "second_percent": 32, "third": "Sr", "third_percent": 6, "fourth": null, "fourth_percent": 0, "nitrogen": 0}, "nominal_atomic_percent": {"B": 11.51, "O": 64.03, "Si": 22.3, "Sr": 2.16}, "method": "One cell of this glass, which learned potentials quenched from the melt and DFT then relaxed. One cell's values scatter about the glass's. Springs kept the hot anions from pairing. So fast a quench leaves more disorder than a real glass has, and the composition may really crystallise or unmix. VASP then calculated the cells in r²SCAN+rVV10 at one k-point, without spin. A cell counts as relaxed if no force is over 0.15 eV/Å. A learned potential proposes how the ions follow a strain or a field, and directions in which it slides are pinned. That can leave one cell's modulus a fifth too high. The moduli are Voigt's averages, an upper bound. Neighbours are counted within 1.32 times the cation's usual distance to its three nearest anions, and their means are over the cations. The mean bond length averages each kind of bond's median. The formation energy is from the elements' crystals and molecules, whose runs had their own cutoff and k-meshes, with no correction. The electrons' responses are plain r²SCAN's. The spectrum is of independent electrons on a finer mesh, with the empty bands raised by HSE06's shift. Tauc's line is fitted where α is 30,000 to 200,000 per cm, and no gap is given where it ends well below the cells' lowest transitions. The index is at 633 nm, from ε∞ in a finite field, with that spectrum's dispersion.", "check_against_measurements": {"summary": "Against measurements on dense films and bulk glasses of oxides and oxynitrides, this method's mean error, and its root-mean-square error in a change, were: density 1% low and 5% (45 cases); Young's modulus 18% low and 21% (29 cases); index 1% high and 3% (34 cases); dielectric constant κ 3% low and 37% (76 cases); Tauc gap 13% low and 23% (31 cases, and 1 with no value). Over amorphous materials of all sorts, they were 1% high and 2% for 50 bond lengths, and 1% high and 13% for 53 coordination numbers. No formation energy or thermal conductivity was compared.", "properties": {"density": {"bar": "met", "least_change_taken_as_resolved": "12%"}, "Young's modulus": {"bar": "missed, with an error in a change of 21% (23% among films), against a bar of 11% and 64% for predicting no change", "least_change_taken_as_resolved": "26%"}, "refractive index": {"bar": "missed, with an error in a change of 4.1% among films, against a bar of 3.5% and 19% for predicting no change", "least_change_taken_as_resolved": "7%"}, "dielectric constant κ": {"bar": "missed, with an error in a change of 37% (45% among films), against a bar of 15% and 90% for predicting no change", "least_change_taken_as_resolved": "57%"}, "Tauc gap": {"bar": "missed, with an error in a change of 23%, against a bar of 9% and 39% for predicting no change", "least_change_taken_as_resolved": "26%"}, "mean bond length": {"bar": "missed, with an error in a change of 2.7% among films, against a bar of 2% and 22% for predicting no change", "least_change_taken_as_resolved": "4%"}, "mean coordination number": {"bar": "missed, with an error in a change of 13% (15% among films), against a bar of 10% and 69% for predicting no change", "least_change_taken_as_resolved": "17%"}}}, "atoms_in_the_cell": {"B": 12, "O": 66, "Si": 23, "Sr": 2}, "density_g_per_cm3": 2.196, "youngs_modulus_gpa": 44.016, "mean_coordination": 3.703, "mean_bond_length_angstrom": 1.607, "formation_energy_ev_per_atom": -2.868, "static_dielectric_constant": 4.226, "refractive_index": 1.469, "tauc_gap_ev": 7.463, "bulk_modulus_gpa": 33.099, "shear_modulus_gpa": 17.216, "electronic_dielectric_constant": 2.134, "hse06_gap_between_levels_at_gamma_ev": 5.744, "failures": [], "structure_from_the_learned_potential": {"cubic_cell_side_angstrom": 11.471, "positions_angstrom": {"B": [[6.568, 9.524, 0.575], [7.295, 7.942, 5.511], [0.383, 1.041, 2.751], [7.889, 2.975, 1.15], [0.015, 5.823, 0.413], [2.61, 8.264, 3.961], [3.143, 7.48, 0.085], [7.852, 1.432, 5.164], [1.45, 2.345, 4.655], [0.551, 0.419, 9.506], [6.112, 3.21, 5.622], [4.224, 7.676, 2.269]], "O": [[6.99, 0.517, 10.294], [7.426, 6.817, 6.148], [7.123, 9.533, 1.842], [0.399, 7.081, 0.809], [0.863, 1.315, 4.021], [2.213, 8.748, 7.896], [1.215, 0.365, 1.936], [7.248, 0.37, 5.77], [3.487, 7.33, 3.403], [3.195, 3.85, 1.453], [0.438, 9.99, 6.318], [6.134, 3.38, 7.053], [9.159, 10.426, 10.163], [7.611, 10.708, 8.069], [2.59, 11.203, 6.904], [5.566, 7.541, 2.333], [2.819, 8.19, 10.44], [10.202, 3.152, 10.401], [3.735, 3.96, 7.968], [10.044, 3.612, 3.677], [10.333, 8.548, 7.728], [5.428, 9.68, 3.865], [9.007, 1.297, 8.866], [10.948, 4.841, 5.881], [9.042, 1.274, 4.495], [6.879, 2.702, 0.277], [10.341, 5.935, 8.123], [7.31, 2.678, 5.154], [11.168, 8.512, 2.813], [8.102, 2.231, 2.281], [0.655, 9.637, 0.623], [6.937, 9.151, 6.139], [9.315, 10.249, 6.027], [1.177, 3.683, 4.292], [4.148, 11.357, 2.319], [0.563, 0.521, 10.861], [0.117, 1.484, 8.773], [1.103, 4.381, 7.979], [2.841, 9.6, 3.909], [10.299, 5.663, 11.265], [4.354, 1.512, 7.244], [10.493, 7.972, 5.232], [2.721, 6.27, 8.648], [2.856, 10.927, 0.097], [0.95, 10.736, 8.901], [8.743, 4.0, 0.924], [9.684, 8.729, 0.674], [5.126, 3.608, 4.879], [3.144, 6.132, 0.147], [0.496, 7.463, 9.462], [2.376, 2.143, 5.629], [10.103, 3.391, 7.784], [10.599, 1.387, 2.376], [5.488, 2.562, 9.451], [11.332, 5.949, 3.611], [9.259, 7.733, 9.798], [7.248, 8.914, 11.033], [5.361, 10.08, 0.31], [4.094, 0.283, 4.869], [1.521, 7.731, 4.563], [2.508, 4.06, 10.237], [8.171, 4.812, 9.868], [7.486, 8.061, 4.105], [0.878, 4.802, 0.63], [4.797, 1.155, 0.083], [3.56, 8.178, 1.197]], "Si": [[2.517, 4.663, 8.748], [11.179, 8.485, 1.198], [1.314, 11.09, 0.504], [11.465, 7.521, 4.04], [9.272, 4.437, 10.908], [11.202, 4.501, 4.328], [4.306, 11.236, 0.716], [10.226, 2.33, 9.03], [2.07, 7.678, 9.102], [3.345, 0.918, 6.145], [7.765, 10.468, 6.48], [4.129, 10.614, 3.739], [2.476, 4.633, 0.306], [6.05, 1.759, 10.748], [4.901, 2.84, 7.976], [10.498, 9.204, 6.284], [9.433, 2.173, 3.206], [6.469, 8.718, 3.076], [10.487, 7.4, 8.82], [8.846, 8.945, 10.785], [11.085, 4.643, 7.465], [1.531, 10.173, 7.495], [8.192, 11.464, 9.356]], "Sr": [[3.528, 4.599, 3.599], [7.813, 5.109, 7.64]]}}, "structure_relaxed_by_dft": {"cubic_cell_side_angstrom": 11.492, "positions_angstrom": {"B": [[6.577, 9.548, 0.578], [7.331, 7.957, 5.514], [0.385, 1.049, 2.746], [7.921, 2.982, 1.142], [0.02, 5.838, 0.409], [2.61, 8.277, 3.973], [3.132, 7.501, 0.081], [7.857, 1.435, 5.182], [1.463, 2.355, 4.664], [0.541, 0.401, 9.508], [6.105, 3.203, 5.655], [4.222, 7.703, 2.262]], "O": [[7.002, 0.515, 10.318], [7.493, 6.835, 6.156], [7.128, 9.566, 1.849], [0.394, 7.102, 0.798], [0.882, 1.336, 4.009], [2.206, 8.754, 7.895], [1.214, 0.383, 1.918], [7.257, 0.37, 5.79], [3.48, 7.349, 3.394], [3.213, 3.862, 1.46], [0.44, 10.011, 6.322], [6.142, 3.399, 7.09], [9.173, 10.449, 10.177], [7.619, 10.729, 8.089], [2.599, 11.228, 6.934], [5.567, 7.577, 2.328], [2.81, 8.205, 10.449], [10.251, 3.158, 10.401], [3.73, 3.953, 8.007], [10.076, 3.612, 3.702], [10.363, 8.558, 7.736], [5.437, 9.699, 3.877], [9.015, 1.303, 8.894], [10.99, 4.849, 5.895], [9.048, 1.284, 4.51], [6.911, 2.703, 0.271], [10.359, 5.943, 8.136], [7.307, 2.68, 5.187], [11.194, 8.522, 2.811], [8.12, 2.256, 2.293], [0.669, 9.66, 0.628], [6.963, 9.169, 6.14], [9.334, 10.278, 6.062], [1.193, 3.699, 4.305], [4.142, 11.359, 2.324], [0.556, 0.506, 10.863], [0.105, 1.467, 8.767], [1.094, 4.375, 8.01], [2.85, 9.614, 3.937], [10.336, 5.671, 11.253], [4.371, 1.52, 7.257], [10.507, 8.0, 5.236], [2.71, 6.274, 8.657], [2.862, 10.959, 0.086], [0.933, 10.736, 8.903], [8.795, 3.99, 0.904], [9.715, 8.756, 0.663], [5.094, 3.573, 4.928], [3.122, 6.153, 0.157], [0.492, 7.472, 9.475], [2.37, 2.137, 5.654], [10.116, 3.392, 7.788], [10.61, 1.384, 2.394], [5.491, 2.552, 9.48], [11.344, 5.964, 3.625], [9.275, 7.753, 9.811], [7.273, 8.936, 11.064], [5.366, 10.096, 0.306], [4.096, 0.278, 4.887], [1.515, 7.744, 4.573], [2.491, 4.079, 10.271], [8.205, 4.797, 9.87], [7.499, 8.081, 4.102], [0.877, 4.816, 0.656], [4.824, 1.156, 0.113], [3.558, 8.201, 1.189]], "Si": [[2.51, 4.667, 8.778], [11.21, 8.51, 1.196], [1.318, 11.117, 0.495], [11.481, 7.539, 4.047], [9.314, 4.438, 10.91], [11.235, 4.514, 4.338], [4.311, 11.252, 0.718], [10.246, 2.328, 9.031], [2.067, 7.689, 9.109], [3.354, 0.918, 6.166], [7.777, 10.49, 6.497], [4.134, 10.631, 3.754], [2.475, 4.648, 0.323], [6.065, 1.758, 10.78], [4.908, 2.845, 8.006], [10.518, 9.227, 6.296], [9.451, 2.179, 3.221], [6.478, 8.742, 3.08], [10.505, 7.412, 8.832], [8.868, 8.966, 10.8], [11.103, 4.647, 7.481], [1.536, 10.186, 7.501], [8.2, 11.487, 9.374]], "Sr": [[3.576, 4.624, 3.6], [7.834, 5.125, 7.646]]}}, "run_times": ["melt and quench on the learned potential PET-MAD-S 1.6 (with VASP's single points, to correct its pressure), 6 runs (103 to 105 atoms): 6,170 to 10,568 s each on 4 vCPUs (AMD EPYC).", "r²SCAN+rVV10 relaxation in VASP, 6 runs (103 to 105 atoms): 474 to 2,387 s each on 16 vCPUs (AMD EPYC, Intel Xeon).", "r²SCAN response to a field in VASP, 4 runs (103 atoms): 1,513 to 2,210 s each on 16 vCPUs (AMD EPYC).", "r²SCAN response to a field in VASP (again, by damped steps, as the Born charges had missed their sum rule), 2 runs (103 atoms): 937 to 1,773 s each on 16 vCPUs (AMD EPYC, Intel Xeon).", "r²SCAN+rVV10 force constants in VASP, 4 runs (103 atoms): 693 to 1,012 s each on 16 vCPUs (AMD EPYC).", "r²SCAN+rVV10 elastic constants in VASP, 6 runs (103 to 105 atoms): 956 to 1,735 s each on 16 vCPUs (AMD EPYC, Intel Xeon).", "HSE06 levels in VASP, 4 runs (103 atoms): 143 to 251 s each on 16 vCPUs (AMD EPYC, Intel Xeon).", "r²SCAN optical spectrum in VASP, 4 runs (103 atoms): 597 to 1,198 s each on 16 vCPUs (AMD EPYC, Intel Xeon)."]}